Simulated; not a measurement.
{"formula": "LaTiF7", "space_group": "P2_1/c", "property": "large polarons", "method": {"name": "r²SCAN, by Fröhlich's model and Feynman's solution of it, from the band masses, the Born charges and the vibrations at Γ", "program": "dft", "known_error": "In our tests on six simple semiconductors and halides, the electrons' coupling lay within 20% of the value that follows from measurements in five (listed by Devreese, arXiv:cond-mat/0004497) and was half of it in CuCl (whose measured phonon we took from memory), and holes, edges of d or f bands and compounds of Pb, Bi or Po weren't tested."}, "notes": ["Masses are in electron masses, at the polar phonons' energy from each band edge, and α is the Fröhlich coupling. The model leaves out short-range forces, which can trap a carrier whatever its α.", "Here k is in the reciprocal vectors of the cell that is given.", "The remaining notes are on the crystal's structure and ground state.", "The gap of a halide in r²SCAN is typically 25 to 35% too narrow, by our tests."], "caution": "Some of these results are doubtful; see the notes after them.", "values": {"electron_frohlich_coupling": 21.9, "electron_polaron_binding_meV": null, "electron_polaron_mass_m_e": null, "hole_frohlich_coupling": 21.6, "hole_polaron_binding_meV": null, "hole_polaron_mass_m_e": null, "mean_longitudinal_polar_phonon_meV": 54}, "structure": {"cell": {"a": 9.221, "b": 5.577, "c": 12.375, "beta": 118.7}, "sites": [["La", "4e", 0.1891, 0.2399, 0.2631], ["Ti", "4e", 0.2763, 0.7445, 0.0426], ["F", "4e", 0.039, 0.6167, 0.7259], ["F", "4e", 0.046, 0.7352, 0.9504], ["F", "4e", 0.2632, 0.5534, 0.163], ["F", "4e", 0.2692, 0.0152, 0.1287], ["F", "4e", 0.2875, 0.5616, 0.4241], ["F", "4e", 0.2851, 0.0332, 0.4598], ["F", "4e", 0.4932, 0.2359, 0.3655]], "relaxed_in": "r²SCAN", "starting_structure": "a guess, made by putting other elements into another crystal's structure, and relaxing or resizing it with learned potentials"}, "ground_state": {"method": "r²SCAN", "program": "dft", "energy_above_hull_meV_per_atom": 0, "magnetic_order": "none"}, "notes_on_the_results": {"notes": ["ε∞ is 2.44 and ε₀ is 9.87, and 1/ε∞ − 1/ε₀, as a mean over directions, is 0.308. The longitudinal polar modes that screen most lie between 24 and 86 meV. One mean stands for them only roughly.", "Electrons, at the zone-boundary point k = (0.5, 0, 0): the conductivity mass is 13, and α uses ⟨√m⟩² = 19, over 2 bands. Summed over the polar modes, α is 21.92, and with a mean phonon of 54 meV the length √(ħ/2mω) is 1.9 Å. The polaron is bound by 2910 meV, and its mass is 97000. With the band's anisotropy, the coupling is taken to add to the polaron's mass as α = 25.28 would in a round band. The bands' mixing, which is left out, would make the polaron heavier. By direction and band, the masses run from about 6.8 to 160 or more, so one mass stands for them only roughly. The polaron's binding and mass count as no value, since so strongly coupled a carrier may well trap itself and hop, which a large polaron's model doesn't describe.", "Holes, at Γ: the conductivity mass is 8.9, and α uses ⟨√m⟩² = 18, over 2 bands. Summed over the polar modes, α is 21.55, and with a mean phonon of 54 meV the length √(ħ/2mω) is 2.0 Å. The polaron is bound by 2830 meV, and its mass is 150000. With the band's anisotropy, the coupling is taken to add to the polaron's mass as α = 30.94 would in a round band. The bands' mixing, which is left out, would make the polaron heavier. By direction and band, the masses run from about 3.6 to 120 or more, so one mass stands for them only roughly. The polaron's binding and mass count as no value, since so strongly coupled a carrier may well trap itself and hop, which a large polaron's model doesn't describe."]}, "run_times": {"this_property": ["r²SCAN DFPT Γ-point phonons, permittivity and Born charges with their ground state (36 atoms, 24 k-points, further k-points of its own for the field's response): 3.0 min on 16 vCPUs (Intel Xeon).", "r²SCAN single point with band energies, 2 runs (36 atoms, 24 k-points, bands at 105 k-points): 52 to 86 s each on 16 vCPUs (Intel Xeon).", "Together these used 84 vCPU-minutes."]}}